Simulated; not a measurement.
{"formula": "ZrNb2Ga", "space_group": "Cmcm", "property": "orbital make-up of the electronic states", "method": {"name": "r²SCAN, with Löwdin's projections of the states", "program": "our DFT code", "known_error": "In our tests on 61 crystals, our DFT code and VASP agreed within 0.05 eV on a centre and 1 point on a share nine times in ten, but another choice of orbitals often changes a share by 10 to 60% of itself, and typically moves a centre by 0.1 eV, or by 0.3 for an early metal's d and 0.7 for a metal's p."}, "notes": ["Our DFT code projects the states on free atoms' orbitals, made orthogonal by Löwdin's method, and our own script averages over energy, so counts and shares are approximate.", "A shell's centre is the mean energy of the middle 80% of its filled states, over all its element's atoms, and its marks are the means around their 10% and 90% points. Its count includes its share of the bonds, so a formally empty shell has one too.", "Energies are from the Fermi level, and states are counted down to −17 eV. A shell may have gaps between its marks, so its centre is a mean and needn't be a level. Weight in a distant band can pull a mark far out, and the centre too.", "Densities of states are of both spins, and are converged to about 5%, except beside narrow peaks and in dips. Those at the Fermi level are averaged over about 0.1 eV, so beside a steep edge they take in its tail.", "The rest of the states lies in shells that aren't named, such as most elements' outer s, or in no orbital, as between the atoms. Most metals' empty p shells aren't projected on, so their neighbours' counts and shares take in part of that weight."], "caution": "The crystal's structure or ground state is in some doubt; see the notes after the results.", "structure": {"cell": {"a": 3.513, "b": 20.152, "c": 4.224}, "sites": [["Zr", "4c", 0, 0.1953, 0.25], ["Nb", "4c", 0, 0.5649, 0.25], ["Nb", "4c", 0, 0.9441, 0.25], ["Ga", "4c", 0, 0.3371, 0.25]], "relaxed_in": "r²SCAN", "starting_structure": "a calculated one from the Alexandria database"}, "values": {"filled_shells": {"Zr 4d": {"electrons_per_atom": 3.0, "centre_eV": -1.49, "lower_mark_eV": -4.7, "upper_mark_eV": -0.3}, "Nb 4d": {"electrons_per_atom": 4.2, "centre_eV": -1.78, "lower_mark_eV": -3.5, "upper_mark_eV": -0.5}, "Ga 4s": {"electrons_per_atom": 1.1, "centre_eV": -6.55, "lower_mark_eV": -7.6, "upper_mark_eV": -3.2}, "Ga 4p": {"electrons_per_atom": 2.4, "centre_eV": -2.09, "lower_mark_eV": -4.2, "upper_mark_eV": -0.6}}, "states_at_the_fermi_level_per_eV_per_atom": 0.86, "mean_states_per_eV_per_atom_in_ranges_from_the_fermi_level": {"−1.5 to 0 eV": 1.15, "−0.3 to 0 eV": 0.88, "0 to 0.3 eV": 0.77, "0 to 1.5 eV": 0.57}, "shares_at_the_fermi_level_percent": {"Nb 4d": 50, "Zr 4d": 31, "Ga 4p": 9, "Ga 4s": 1, "the rest": 9}, "states_at_the_fermi_level_per_eV_per_atom_of_its_element": {"Zr 4d": 1.07, "Nb 4d": 0.85, "Ga 4s": 0.03, "Ga 4p": 0.32}}, "ground_state": {"method": "r²SCAN", "program": "our DFT code", "energy_above_hull_meV_per_atom": 26, "magnetic_order": "none"}, "notes_on_the_results": {"notes": ["Within 1.5 eV of the Fermi level the density of states, per eV and atom and averaged over about 0.1 eV, is highest (1.52) at −1.20 eV. It stays above half of that from −2.03 to +0.18 eV, which reaches beyond those 1.5 eV. Within 1.5 eV of the Fermi level it is lowest (0.37) at +0.90 eV.", "The remaining notes are on the crystal's structure and ground state.", "The crystal's relaxation moved far from the starting structure."]}, "run_times": {"this_property": ["Our DFT code, r²SCAN single point with density of states (8 atoms, 900 k-points, 5,776-point k-mesh for the density of states): 46 s on 16 vCPUs (AMD EPYC)."]}}